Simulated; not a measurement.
{"formula": "Rb2NaVBr6", "space_group": "Fm-3m", "property": "electric field gradients and quadrupole couplings", "method": {"name": "r²SCAN+U+rVV10 (U = 1 eV on V)", "program": "dft", "known_error": "In our tests on 74 crystals, none a known magnet or with a U, 83 quadrupole couplings lay typically 10% from the measured ones, but small ones can be far off, and in four salts with nearly degenerate d orbitals Fe's Mössbauer splittings were mostly 1.6 to 3 times too large."}, "notes": ["The gradients are for atoms at rest. Vzz is the tensor's principal value of largest size. A coupling is the size of eQVzz/h, for the isotope's tabulated quadrupole moment Q (Stone, IAEA, INDC(NDS)-0833, 2021).", "The gradients are those of the magnetic state, whose order, uneven filling of the orbitals or slight distortion can give a site a gradient or an asymmetry that the structure's symmetry forbids. Where it makes a site's atoms differ, the largest is given. An NQR line leaves out the hyperfine field of that order, which would split it.", "The remaining notes are on the crystal's structure and ground state.", "In our tests on five chlorides and bromides, the gap in r²SCAN with a U was up to 1.5 eV too narrow.", "r²SCAN+U+rVV10 can choose the wrong magnetic order, or give one to a crystal that really has none."], "caution": "The crystal's structure or ground state is in some doubt; see the notes after the results.", "values": {"sites": {"Rb": {"Vzz_1e21_V_per_m2": 0.184, "asymmetry": 0.0, "isotope": "87Rb", "quadrupole_coupling_size_MHz": 0.594, "highest_NQR_line_MHz": 0.297}, "Na": {"Vzz_1e21_V_per_m2": 0.0}, "V": {"Vzz_1e21_V_per_m2": 7.15, "asymmetry": 0.0, "isotope": "51V", "quadrupole_coupling_size_MHz": 9.0, "highest_NQR_line_MHz": 1.93}, "Br": {"Vzz_1e21_V_per_m2": 20.1, "asymmetry": 0.19, "Vzz_axis": "along ⟨100⟩ (along its bonds to Na and V)", "isotope": "79Br", "quadrupole_coupling_size_MHz": 150, "highest_NQR_line_MHz": 75.5}}}, "structure": {"cell": {"a": 10.711}, "sites": [["Rb", "8c", 0.25, 0.25, 0.25], ["Na", "4a", 0, 0, 0], ["V", "4b", 0.5, 0.5, 0.5], ["Br", "24e", 0.2629, 0, 0]], "relaxed_in": "r²SCAN+U+rVV10 (U = 1 eV on V)", "starting_structure": "a calculated one from the Alexandria database"}, "ground_state": {"method": "r²SCAN+U+rVV10", "program": "dft", "energy_above_hull_meV_per_atom": 15, "magnetic_order": "ferromagnetic", "kind_of_order_is_decided_in_this_method": false}, "notes_on_the_results": {"notes": ["By Löwdin's projections, Br's p orbital along the axis of Vzz holds 1.74 electrons, and the two across it 1.93 each on average. These counts move charge from anions to cations, so they compare only between sites with like neighbours, and to about 0.03 electron. In our tests an imbalance of under 0.2 electron followed the gradient poorly.", "The remaining notes are on the crystal's structure and ground state.", "The magnetic order is undecided, since the lowest states are too close to rank with confidence. The spins lie 7.6 Å or more apart and hardly couple, so they would be paramagnetic at all but the lowest temperatures.", "The gap depends on the order: in r²SCAN+U+rVV10 and on the same k-points, another state, with opposed spins and no net moment, has a gap that is 0.15 eV wider.", "The electrons with a U may settle in several states, and this is the lowest that a search found in this cell."]}, "run_times": {"this_property": ["r²SCAN+U+rVV10 single point with electric field gradients (10 atoms, 128 k-points, spin-polarised): 58 s on 4 vCPUs (Intel Xeon).", "r²SCAN+U+rVV10 single point (10 atoms, 128 k-points, spin-polarised): 58 s on 4 vCPUs (Intel Xeon).", "Together these used 7.7 vCPU-minutes."]}}